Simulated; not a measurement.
{"formula": "NaCuOsO5", "space_group": "C2/c", "property": "Bader charges", "method": {"name": "r²SCAN+U (U = 3 eV on Cu), with Bader's analysis of the density", "program": "our DFT code", "known_error": "In our tests on over 100 crystals, our DFT code's and VASP's mean charges of an element differed by 0.01 e in the median, and by about 0.3 e at most, in perchlorates, where our DFT code's match a calculation with all the electrons."}, "notes": ["Sites are numbered by element in the order of the structure's list, and are given only where an element's atoms differ by 0.05 e or more.", "A Bader charge is not an oxidation state: in a salt it's usually smaller, and in an alloy it also counts how the atoms share the space.", "Our own script averages the atoms' charges, and gives any maximum of the density on a bond between two like atoms of a non-metal or metalloid to those atoms.", "The values leave out spin–orbit coupling.", "The remaining notes are on the crystal's structure and ground state.", "The ground state's two gaps alone don't show whether spin–orbit coupling has inverted the bands.", "r²SCAN+U puts Cu's and Ag's filled d levels too high, so such a compound's gap is typically 0.8 to 1.5 eV too narrow, and can close.", "With spin–orbit coupling a gap in r²SCAN+U is usually too narrow, unless the bands are inverted, so it needn't be nearer the real one than the gap without."], "values": {"mean_charges_e": {"Na": 0.91, "Cu": 1.07, "Os": 2.87, "O": -0.97}, "charges_of_unlike_sites_e": {"O1": -1.01, "O2": -0.97, "O3": -0.95}, "mean_basin_volumes_Å3": {"Na": 9.2, "Cu": 11.8, "Os": 9.2, "O": 14.2}}, "structure": {"cell": {"a": 6.569, "b": 9.279, "c": 7.233, "beta": 113.28}, "sites": [["Na", "4e", 0, 0.3357, 0.25], ["Cu", "4e", 0, 0.6923, 0.25], ["Os", "4a", 0, 0, 0], ["O", "4e", 0, 0.0718, 0.25], ["O", "8f", 0.1096, 0.1757, 0.6114], ["O", "8f", 0.2172, 0.4369, 0.9303]], "relaxed_in": "r²SCAN+U (U = 3 eV on Cu)", "starting_structure": "a calculated one from the Alexandria database"}, "ground_state": {"method": "r²SCAN+U", "program": "our DFT code", "energy_above_hull_meV_per_atom": 104, "magnetic_order": "none"}, "run_times": {"this_property": ["Our DFT code, r²SCAN+U single point with Bader charges (16 atoms, 192 k-points): 20 s on 16 vCPUs (Intel Xeon)."]}}